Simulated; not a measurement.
{"formula": "Mg2SiS4", "space_group": "Pnma", "property": "point defect", "of": {"defect": "N on S's site", "site": ["S", "4c", 0.065, 0.25, 0.739]}, "method": {"name": "r²SCAN supercell at one k-point, searched from several starting structures in PBEsol, corrected for its size, and set against HSE06's band edges", "program": "VASP 6.6.1, with our DFT code for the band edges and the permittivity, and pydefect 0.10.1 for the correction", "known_error": "Twenty-four acceptors' levels were 0.26 eV from measured ones on average, and mostly too deep, and localised holes were up to 0.8 eV too deep; formation energies were 0.5 eV off for Schottky and Frenkel pairs, nearly all in halides, and a like calculation of neutral oxygen vacancies was 0.8 eV off."}, "notes": ["The remaining notes are on the crystal's structure and ground state.", "The gap in r²SCAN is typically 20 to 30% too narrow, by our tests."], "caution": "Some of these results are doubtful; see the notes after them.", "structure": {"cell": {"a": 12.722, "b": 7.434, "c": 5.926}, "sites": [["Mg", "4a", 0, 0, 0], ["Mg", "4c", 0.2312, 0.25, 0.4927], ["Si", "4c", 0.4105, 0.25, 0.9059], ["S", "4c", 0.065, 0.25, 0.739], ["S", "4c", 0.4078, 0.25, 0.2611], ["S", "8d", 0.1661, 0.5242, 0.2533]], "relaxed_in": "r²SCAN", "starting_structure": "a calculated one from the Materials Project"}, "values": {"host_band_gap_eV": 4.03, "stable_charges": [1, 0, -1], "further_charges_may_be_stable": true, "transition_levels": [{"charges": "+1/0", "above_valence_band_eV": null, "below_conduction_band_eV": null}, {"charges": "0/-1", "above_valence_band_eV": 0.94, "below_conduction_band_eV": 3.08, "kind": "hole localised at the defect"}], "formation_energy_with_fermi_level_at_valence_band_top_eV": {"+1": 2.77, "0": 2.88, "-1": 3.82}, "formation_energy_with_fermi_level_in_mid_gap_eV": 1.81, "growth_for_these_energies": {"favours_the_defect": "most", "chemical_potentials_from_elements_at_0_K_eV": {"N": -1.03, "S": -0.48}, "in_equilibrium_with": ["N₂ gas at 1000 K and 1 bar", "solid MgS from the Materials Project", "solid Si₃N₄ from the Materials Project"]}, "unpaired_electrons": {"+1": 0, "0": 1, "-1": 0}, "capture_of_a_carrier": {"charge_before": 0, "captures": "electron", "zero_phonon_line_eV": 3.08, "relaxation_energy_eV": 0.85, "mean_phonon_energy_meV": 46, "huang_rhys_factor": 18.6, "classical_barrier_to_nonradiative_capture_eV": 1.46, "emission_peak_if_radiative_eV": 2.23, "emission_width_at_300_K_eV": 0.55}}, "ground_state": {"method": "r²SCAN", "program": "our DFT code", "energy_above_hull_meV_per_atom": 0, "magnetic_order": "none"}, "notes_on_the_results": {"notes": ["Charges from +3 to −1 were calculated, in a supercell of 56 atoms whose images lie 9.5 Å apart. There, at one mean-value k-point, away from Γ, VASP relaxed 16 defect structures with PBEsol, and then, with r²SCAN, the best at each charge that the defect held. A relaxation stops, often at its first step in the second functional, once it is predicted to gain under 4 meV more in the first or 8 meV in the second, and that gain is counted. One that runs out of steps may have up to 50 meV left. The size correction (after Kumagai and Oba) uses a static permittivity of 8.5 to 9.5 by axis. Of three sites it is on the one that is lowest at a charge of −1, by 0.07 and 0.25 eV in PBEsol. Its other charges were started only there, and on another site its levels may differ.", "Aligned by the mean electrostatic potential, HSE06's valence-band top lies 0.46 eV below r²SCAN's, and its conduction-band bottom 0.11 eV above r²SCAN's, whose gap is 3.46 eV with the supercell's settings. Unless it is said below, a deep level stays put while those edges move, so its depth changes by that edge's shift.", "The level (+1/0) isn't settled, since if the localised hole comes out too deep, it comes out too near the valence band. The crossing (+1/−1) doesn't depend on that, and lies 0.52 eV above the valence-band top. At the level (0/−1) the hole is localised on a single N (one with 3 Mg and 1 Si neighbours). Its energy is taken from the orbital that it empties, in the distorted cell with that orbital filled, since r²SCAN would spread it out, and moves with the valence-band top from r²SCAN to HSE06.", "At a charge of −1, it has 1 Si at 1.70 Å and 3 Mg at 2.06 to 2.14 Å, where S had 1 Si at 2.14 Å and 3 Mg at 2.56 Å, and lies 0.3 Å off the site, and one Mg atom has moved 0.8 Å towards the defect's site. At a charge of +1, it has 1 Si at 1.69 Å, 1 S at 1.84 Å and 1 Mg at 2.00 Å, where S had 1 Si at 2.14 Å and 3 Mg at 2.56 Å (of which 2 Mg are now 3.47 to 4.18 Å away), and lies 1.7 Å off the site. At a charge of 0 the defect has the localised hole. 68% of its orbital is on one N, with 20% in all on two S nearby. The N's bond to Si, of 1.70 Å, lengthens by 0.04 Å, and its 3 bonds to Mg, of 2.06 to 2.14 Å, lengthen by between 0.11 and 0.29 Å.", "At a charge of 0 the defect can capture an electron from the conduction-band bottom, which frees 3.08 eV. The atoms then move, by 2.2 amu^½ Å in mass-weighted distance, and give 0.85 eV to phonons, so the emission peaks at 2.23 eV. Of that relaxation, 0.20 eV is the correction for the cell's size, mostly for the ions' polarisation beyond it. The motion and its forces are only those within the cell. By the forces that set off that motion, the phonons' mean energy is 46 meV, and so the Huang–Rhys factor is 19. That makes the band 0.46 eV wide at half its height in the cold, and 0.55 eV at 300 K. The two states' parabolas cross 1.5 eV up, which is the classical barrier to capture without light. Any error in HSE06's gap passes into these energies. Stiff modes rule the phonons' mean energy, so the Huang–Rhys factor is a lower bound. In our tests in GaN, this method's emission peaks were 0.15 to 0.9 eV too low.", "These further numbers aren't settled. A state at a charge of +2 isn't counted, since this method can't put a further, loosely held hole on the same footing as the trapped first one. If it is counted, then by r²SCAN's own states, at +3, +2, +1, 0 and −1, without the trapped one, (+2/+1) lies 0.38 eV above the valence-band top.", "These numbers aren't settled, and are only for information. Counted from the valence-band top, the runs put the level (+1/0) at 0.10 eV.", "N₂ is taken as no richer than at 1000 K and 1 bar, and all else is at 0 K. With the Fermi level less than 0.21 eV below the conduction-band bottom its energy is below zero, so it would form until it had pushed the Fermi level back.", "Only the nearest neighbours are listed, so longer bonds may be left out. HSE06 often makes so wide a gap too narrow, by a few tenths of an eV or, in the widest, by over 2 eV, so levels may lie further from one edge or both than is given, and one just inside the true gap may be missed. The edges' error also passes into the formation energies of charged states, and of those with a shallow or localised carrier."]}, "run_times": {"this_property": ["Our DFT code, r²SCAN single point (28 atoms, 16 k-points): 14 s on 4 vCPUs (AMD EPYC).", "Our DFT code, HSE06 single point (28 atoms, 18 k-points): 57 s on 32 vCPUs (AMD EPYC).", "Our DFT code, r²SCAN single point with band energies (28 atoms, 40 k-points, bands at 4 k-points): 11 s on 16 vCPUs (AMD EPYC).", "Our DFT code, r²SCAN DFPT Γ-point phonons, permittivity and Born charges with their ground state (28 atoms, 16 k-points, further k-points of its own for the field's response): 87 s on 16 vCPUs (AMD EPYC).", "pydefect, finite-size charge corrections, 24 runs: 2 to 4 s each on 4 vCPUs, summing to 63 s.", "Its runs, timed or not, include those on the perfect crystal, and any on an element, but not those behind its hull of competing phases."]}}